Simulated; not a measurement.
{"subject": "a clean grain boundary", "material": "Rh (fcc)", "boundary": "Σ27 (552)[1-10] symmetric tilt boundary", "method": "Plane-wave PAW DFT in our DFT code, at 0 K, without vibrations or spin–orbit coupling. The cell is a periodic bicrystal of 124 atoms, with two equivalent boundaries about 16 Å apart. r²SCAN relaxed its atoms (to 0.01 eV/Å, from a shaken start in place of the program's test for saddles) and its third vector, with the other two held at r²SCAN's bulk lattice. The boundary's energy is the bicrystal's excess over the perfect crystal, on the same k-points in the plane. The work of separation is the energy to part one boundary into two faces in the same repeat, so it has no plastic work and no larger reconstruction. The faces are as the cut leaves them, and may keep part of the boundary. r²SCAN relaxed the faces on a coarser mesh, and their energy is on the bicrystal's. The values in PBEsol and RPBE are single points on r²SCAN's structures, scaled evenly to each method's own bulk volume. The bicrystal's mesh has 64 k-points, a Gaussian smearing of 0.15 eV is extrapolated to none, and the smooth cutoff's middle is 450 eV in r²SCAN, 450 eV in PBEsol and 450 eV in RPBE. The search for lower electronic states was on for these energies.", "search": "Potentials only proposed the structures. 1,453 trials, many with annealing, varied the grains' slide and the boundary's number of atoms, in repeats of up to 2 coincidence cells. Most ran on the learned potential NEP89, and the learned potential PET-MAD ranked the best. The first two searches, which were independent, ended on the same energy. r²SCAN relaxed 3 candidates, and this is the lowest that ended soundly, or the simplest within 0.003 J/m² plus 0.7% of it. The cut is the weakest that the potential found among 85 flat and wavy ones, with the two weakest compared in r²SCAN.", "lab_check": "This sort missed its lab check, of clean boundaries in metals. The median of three of our higher-energy boundaries stood for a polycrystal. The energies were measured hot, and ours are at 0 K. Works of separation are unchecked.", "our_tests": "These are of samples from all our crystals. Of 62 boundaries searched again, about three times as long and from other seeds, 4 fell by 3 to 5% in energy and no other by over 1%. In 30, grains 1.7 times as thick changed the energy by 1.3% on average (at most 6.5%), and the excess volume by 0.03 Å (10% of its mean). Relaxing 13 again, with no symmetry and the program's own tolerances and test for saddles, left 12 within 0.5%, while one grain of the other transformed. On six, VASP's r²SCAN was within 3% of our DFT code's in the work of separation, and in the energy within 4%, or 0.003 J/m² for a twin of 0.02.", "geometry": {"relation": "The upper grain is the lower one turned by 180° about the boundary's normal.", "disorientation_deg": 31.6, "lower_grain's_directions": {"x": "[1-10]", "y": "[11-5]"}, "r²SCAN_lattice_constants_A": [3.801, 3.801, 3.801], "in_series": ["symmetric tilt about [1-10], at 148.4° (the tilt angle, which is 0° on (001))"]}, "boundary_energy_J_m2": {"r²SCAN": 1.349, "PBEsol": 1.501, "RPBE": 1.216}, "work_of_separation_J_m2": {"r²SCAN": 3.81, "PBEsol": 4.12, "RPBE": 2.98}, "agreement": "The methods agree on the sign of the boundary's energy, and span 21% of r²SCAN's value. The methods agree on the sign of the work of separation, and span 30% of r²SCAN's value.", "r²SCAN_plain_faces": {"about": "r²SCAN relaxed the perfect crystal's slab, 14 Å thick or more and in its smallest repeat, at the flat cut on this plane that the potential found weakest. Where the grains' planes differ, it's the mean of their two slabs. The work to those faces is the work of that cleaving less the boundary's energy.", "work_of_cleaving_the_perfect_crystal_J_m2": 5.12, "work_of_separation_to_those_faces_J_m2": 3.77}, "r²SCAN_form": {"about": "A bond joins atoms within 3.24 Å. An atom is disturbed if its nearest shells, of twelve or more atoms, lie, as a root mean square, over a tenth of the shortest bond from their places in either grain. A hole's radius is the distance from its middle to the nearest nucleus. Counts are for one boundary.", "excess_volume_A3_per_A2": 0.28, "repeat_in_coincidence_cells": 1, "repeat's_area_A2": 53.1, "the_boundary's_plane_is": "a glide plane", "disturbed_atoms_per_nm2": 37.7, "net_bonds_missing_per_nm2": 26.4, "bonds_cut_in_separation_per_nm2": 30.1, "shortest_distances_A": {"bicrystal": {"Rh–Rh": 2.44}, "bulk": {"Rh–Rh": 2.69}}, "roomiest_hole's_radius_A": {"bicrystal": 2.06, "bulk": 1.9}}, "r²SCAN_sites": {"about": "The 10 most disturbed of the boundary's unlike sites, and then the bulk's.", "columns": ["element", "height_over_the_boundary_A", "in_each_repeat", "bonds", "shortest_bond_A", "mean_bond_A", "voronoi_volume_A3", "bader_charge_e"], "rows": [["Rh", 1.65, 2, 11, 2.53, 2.69, 14.3, -0.03], ["Rh", 0.55, 2, 10, 2.52, 2.65, 14.5, -0.03], ["Rh", 1.75, 2, 11, 2.65, 2.7, 15.0, -0.02], ["Rh", 0.49, 2, 9, 2.44, 2.66, 15.5, 0.01], ["Rh", 2.6, 2, 10, 2.44, 2.65, 14.3, -0.02], ["Rh", 1.05, 2, 11, 2.52, 2.72, 14.9, 0.0], ["Rh", 0.44, 2, 11, 2.53, 2.62, 13.3, -0.01], ["Rh", 2.33, 2, 11, 2.63, 2.68, 14.5, 0.02], ["Rh", 3.34, 2, 11, 2.66, 2.69, 14.4, 0.0], ["Rh", 1.23, 2, 11, 2.63, 2.68, 14.5, 0.02], ["Rh", "bulk", null, 12, 2.69, 2.69, 13.7, 0.0]]}, "r²SCAN_other_forms": [{"repeat_in_coincidence_cells": 1, "boundary_energy_J_m2": 1.387, "excess_volume_A3_per_A2": 0.29}, {"repeat_in_coincidence_cells": 1, "boundary_energy_J_m2": 1.407, "excess_volume_A3_per_A2": 0.32}], "r²SCAN_structure": {"about": "The relaxed bicrystal, in Cartesian Å. One boundary lies at z = 16.31, and the other at about 0.", "cell": [[2.687, 0.0, 0.0], [0.0, 19.749, 0.0], [0.0, 0.0, 32.628]], "atoms": ["Rh 0.67 15.50 0.44", "Rh 2.02 3.55 0.49", "Rh 2.02 9.76 0.55", "Rh 2.02 17.68 1.05", "Rh 0.67 11.92 1.23", "Rh 2.02 6.12 1.65", "Rh 0.67 0.21 1.75", "Rh 2.02 14.04 2.16", "Rh 0.67 8.27 2.33", "Rh 2.02 2.33 2.60", "Rh 0.67 16.28 2.91", "Rh 2.02 10.45 3.09", "Rh 0.67 4.55 3.34", "Rh 2.02 18.48 3.61", "Rh 0.67 12.61 3.93", "Rh 2.02 6.78 4.15", "Rh 0.67 0.91 4.39", "Rh 2.02 14.81 4.70", "Rh 0.67 8.97 4.93", "Rh 2.02 3.12 5.16", "Rh 0.67 17.02 5.45", "Rh 2.02 11.14 5.71", "Rh 0.67 5.31 5.96", "Rh 2.02 19.21 6.21", "Rh 0.67 13.34 6.49", "Rh 2.02 7.49 6.75", "Rh 0.67 1.65 6.98", "Rh 2.02 15.55 7.26", "Rh 0.67 9.68 7.51", "Rh 2.02 3.84 7.77", "Rh 0.67 17.75 8.02", "Rh 2.02 11.87 8.29", "Rh 0.67 6.04 8.55", "Rh 2.02 0.19 8.80", "Rh 0.67 14.07 9.05", "Rh 2.02 8.23 9.34", "Rh 0.67 2.38 9.57", "Rh 2.02 16.28 9.83", "Rh 0.67 10.42 10.11", "Rh 2.02 4.57 10.36", "Rh 0.67 18.48 10.60", "Rh 2.02 12.60 10.87", "Rh 0.67 6.76 11.15", "Rh 2.02 0.91 11.38", "Rh 0.67 14.81 11.61", "Rh 2.02 8.96 11.92", "Rh 0.67 3.09 12.16", "Rh 2.02 17.02 12.38", "Rh 0.67 11.14 12.70", "Rh 2.02 5.32 12.97", "Rh 0.67 19.17 13.23", "Rh 2.02 13.34 13.41", "Rh 0.67 7.55 13.71", "Rh 2.02 1.60 13.99", "Rh 0.67 15.58 14.15", "Rh 2.02 9.67 14.56", "Rh 0.67 3.76 14.66", "Rh 2.02 17.70 15.08", "Rh 0.67 11.94 15.27", "Rh 0.67 0.11 15.77", "Rh 0.67 6.32 15.82", "Rh 2.02 14.12 15.88", "Rh 2.02 4.24 16.75", "Rh 0.67 16.20 16.81", "Rh 0.67 9.99 16.86", "Rh 0.67 2.07 17.36", "Rh 2.02 7.83 17.54", "Rh 0.67 13.63 17.97", "Rh 2.02 19.54 18.07", "Rh 0.67 5.71 18.48", "Rh 2.02 11.47 18.64", "Rh 0.67 17.42 18.92", "Rh 2.02 3.47 19.22", "Rh 0.67 9.30 19.40", "Rh 2.02 15.19 19.66", "Rh 0.67 1.26 19.93", "Rh 2.02 7.14 20.24", "Rh 0.67 12.97 20.47", "Rh 2.02 18.83 20.71", "Rh 0.67 4.93 21.02", "Rh 2.02 10.78 21.24", "Rh 0.67 16.63 21.48", "Rh 2.02 2.73 21.76", "Rh 0.67 8.61 22.03", "Rh 2.02 14.44 22.27", "Rh 0.67 0.54 22.52", "Rh 2.02 6.41 22.80", "Rh 0.67 12.25 23.06", "Rh 2.02 18.10 23.29", "Rh 0.67 4.20 23.58", "Rh 2.02 10.07 23.83", "Rh 0.67 15.91 24.08", "Rh 2.02 2.00 24.34", "Rh 0.67 7.88 24.61", "Rh 2.02 13.71 24.86", "Rh 0.67 19.56 25.12", "Rh 2.02 5.68 25.37", "Rh 0.67 11.52 25.65", "Rh 2.02 17.37 25.88", "Rh 0.67 3.47 26.14", "Rh 2.02 9.33 26.42", "Rh 0.67 15.18 26.67", "Rh 2.02 1.27 26.92", "Rh 0.67 7.15 27.18", "Rh 2.02 12.99 27.47", "Rh 0.67 18.84 27.70", "Rh 2.02 4.94 27.93", "Rh 0.67 10.79 28.24", "Rh 2.02 16.65 28.47", "Rh 0.67 2.73 28.70", "Rh 2.02 8.61 29.01", "Rh 0.67 14.43 29.29", "Rh 2.02 0.58 29.54", "Rh 0.67 6.41 29.72", "Rh 2.02 12.20 30.02", "Rh 0.67 18.15 30.30", "Rh 2.02 4.16 30.46", "Rh 0.67 10.08 30.88", "Rh 2.02 15.99 30.98", "Rh 0.67 2.05 31.40", "Rh 2.02 7.81 31.58", "Rh 2.02 19.64 32.08", "Rh 2.02 13.43 32.14", "Rh 0.67 5.63 32.19"]}, "notes_on_the_results": {"doubts": ["In r²SCAN the cleaved cell is spin-polarised."]}, "run_times": ["search for the boundary's low forms, on the learned potential NEP89 (in LAMMPS) and the learned potential PET-MAD, 2 runs: 1,105 to 1,358 s each on 16 vCPUs (AMD EPYC).", "r²SCAN relaxation of the bulk, in our DFT code (1 atoms): 15 s on 16 vCPUs (AMD EPYC).", "r²SCAN relaxation of one form of the boundary, with single points of it and of the perfect crystal, in our DFT code, 3 runs (124 atoms): 638 to 878 s each on 16 vCPUs (AMD EPYC).", "r²SCAN single points of the bicrystal and the perfect crystal, in our DFT code (124 atoms): 1,629 s on 32 vCPUs (AMD EPYC).", "search for the weakest cut, on the learned potential PET-MAD (124 atoms): 176 s on 16 vCPUs (AMD EPYC).", "r²SCAN relaxation and single point of the cleaved cell, in our DFT code, in which at least one calculation stopped for want of memory (124 atoms): 8,127 s on 32 vCPUs (AMD EPYC).", "r²SCAN relaxation and single point of the cleaved cell, in our DFT code (124 atoms): 643 s on one H100.", "r²SCAN relaxation and single point of the cleaved cell, in our DFT code (124 atoms): 12,655 s on 32 vCPUs (AMD EPYC).", "PBEsol relaxation of the bulk, in our DFT code (1 atoms): 12 s on 16 vCPUs (AMD EPYC).", "PBEsol single points of the bicrystal and the perfect crystal, in our DFT code (63 atoms): 53 s on one H100.", "PBEsol single point of the cleaved cell, in our DFT code (124 atoms): 58 s on one H100.", "RPBE relaxation of the bulk, in our DFT code (1 atoms): 13 s on 16 vCPUs (AMD EPYC).", "RPBE single points of the bicrystal and the perfect crystal, in our DFT code (63 atoms): 56 s on one H100.", "RPBE single point of the cleaved cell, in our DFT code (124 atoms): 65 s on one H100.", "r²SCAN single points of the bicrystal and the perfect crystal, in our DFT code, 2 runs (124 atoms): 130 to 152 s each on one H100.", "search for the perfect crystal's weakest flat cut, on the learned potential PET-MAD (55 atoms): 30 s on 8 vCPUs (AMD EPYC).", "r²SCAN relaxation and single point of the cleaved cell, in our DFT code (55 atoms): 8,408 s on 16 vCPUs (Intel Xeon)."]}